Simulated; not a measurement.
{"formula": "TaGa2Al", "space_group": "I-4m2", "property": "phonon-limited electrical resistivity", "method": {"name": "Harmonic phonons and their coupling to the electrons by linear response in PBEsol, with spin–orbit coupling, and then the Boltzmann equation, whose result our own script scales to the converged plasma energy", "program": "dft", "known_error": "In our tests on 16 heavy metals it gave 0.6 to 1.3 times the measured resistivities, and typically 0.85 times."}, "notes": ["Ga and Al are ordered here on sites with like surroundings, over which a real sample may mix them at random. The resistivity is the ordered model's. Scattering by disorder is left out, and can far outweigh the phonons', so the disordered alloy's may be many times higher.", "The mesh of phonons stands for a supercell 11 Å wide. The electrons' smearing of 0.4 eV, with which the phonons were calculated, can hide a weak charge-density wave. For the sums over the Fermi surface, the phonons and their coupling were interpolated onto a much denser mesh.", "The resistivity that is given without an axis is the inverse of the conductivity's mean over directions, the mean free path is a mean too, and the plasma energy a root mean square.", "In our tests on 19 superconductors, which were without spin–orbit coupling, λ in PBEsol missed the value inferred from experiment by a factor of 1.4 on average.", "It's in PBEsol since we don't run r²SCAN's linear response with spin–orbit coupling."], "caution": "Some of these results are doubtful; see the notes after them.", "structure": {"cell": {"a": 3.792, "c": 8.642}, "sites": [["Ta", "2a", 0, 0, 0], ["Ga", "2b", 0, 0, 0.5], ["Ga", "2c", 0, 0.5, 0.25], ["Al", "2d", 0, 0.5, 0.75]], "relaxed_in": "r²SCAN", "starting_structure": "a calculated one from the Alexandria database"}, "values": {"resistivity_300K_microohm_cm": 31, "resistivity_by_axis_300K_microohm_cm": {"a": 26, "c": 51}, "resistivity_rise_300K_percent_per_K": 0.38, "resistivity_77K_microohm_cm": 4.1, "resistivity_of_8nm_wire_along_best_of_three_axes_300K_microohm_cm": 100, "current_weighted_mean_free_path_300K_nm": 28, "drude_lifetime_300K_fs": 43, "electronic_thermal_conductivity_by_wiedemann_franz_300K_W_per_m_K": 23, "plasma_energy_eV": 1.9, "plasma_energy_by_axis_eV": {"a": 2.1, "c": 1.5}, "root_mean_square_fermi_speed_1e6_m_per_s": 0.4, "states_of_both_spins_at_fermi_level_per_eV_per_atom": 0.14, "electron_phonon_coupling_lambda": 0.09, "transport_electron_phonon_coupling": 0.1, "phonon_energy_below_which_half_of_the_transport_coupling_lies_meV": 19, "phonon_energy_below_which_half_of_the_resistivity_at_77K_lies_meV": 16}, "ground_state": {"method": "r²SCAN", "program": "dft", "energy_above_hull_meV_per_atom": 0, "magnetic_order": "none"}, "notes_on_the_results": {"notes": ["The values aren't for the structure given, but for the one to which it relaxes again in PBEsol without spin–orbit coupling, where its volume is 0.9% smaller.", "In μΩ cm, the resistivity is 1207 times the transport coupling, λ_tr, over the square of the plasma energy in eV, times 0.94 for how fully 300 K excites the phonons, and times 1.05 for the rest: the current favours the states that scatter least, and the bands change within kT of the Fermi level. The rise with temperature and the value at 77 K are by Ziman's formula, which at 77 K lay 10 to 80% above the full Boltzmann equation in our tests.", "The wire is a square one along b, the best of three directions at right angles, whose walls scatter every electron diffusely. Wires in other directions may differ: in our two tests on cubic metals, they gave up to 7% more in NiAl, and about twice as much in ReO₃.", "The mean free path isn't scaled to the converged plasma energy, and its convergence with the mesh for the Fermi surface wasn't checked. With an eighth of the points on the mesh for the Fermi surface, the resistivity comes out 3% higher, and changes by up to 4% along single directions, and the wire's differs by 1%. The density of states on the mesh for the Fermi surface is 6% below the converged one, so λ is probably about as much too low. The figure that is given for the states at the Fermi level is the converged one, and not the mesh's. The phonons' own mesh wasn't refined. The phonons were calculated directly at none of the wavevectors that would double the primitive cell, so an instability there could be missed."]}, "run_times": {"this_property": ["PBEsol single point (4 atoms, 147 k-points): 5 s on 4 vCPUs (Intel Xeon).", "PBEsol relaxation (4 atoms, 600 k-points, 5 steps): 5 s on 4 vCPUs (Intel Xeon).", "PBEsol relaxation (4 atoms, 3,888 k-points, 5 steps): 6 s on 16 vCPUs (AMD EPYC).", "PBEsol+SOC DFPT electron–phonon coupling with its ground state, Boltzmann resistivity and Eliashberg equations (4 atoms, 9×9×9 k-mesh, 3×3×3 q-mesh, 22×22×22 fine k- and q-mesh): 37 min on 60 vCPUs (AMD EPYC).", "Together these used 37 vCPU-hours."]}}